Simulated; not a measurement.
{"formula": "HfSnO4", "space_group": "I4_1/a", "property": "Bader charges", "method": {"name": "r²SCAN, with Bader's analysis of the density", "program": "our DFT code", "known_error": "In our tests on over 100 crystals, our DFT code's and VASP's mean charges of an element differed by 0.01 e in the median, and by about 0.3 e at most, in perchlorates, where our DFT code's match a calculation with all the electrons."}, "notes": ["A Bader charge is not an oxidation state: in a salt it's usually smaller, and in an alloy it also counts how the atoms share the space.", "Our own script averages the atoms' charges, and gives any maximum of the density on a bond between two like atoms of a non-metal or metalloid to those atoms.", "The values leave out spin–orbit coupling.", "The remaining notes are on the crystal's structure and ground state.", "The gap in r²SCAN is typically 20 to 30% too narrow, by our tests."], "values": {"mean_charges_e": {"Hf": 2.77, "Sn": 2.55, "O": -1.33}, "mean_basin_volumes_Å3": {"Hf": 9.7, "Sn": 10.4, "O": 12.0}}, "structure": {"origin_choice": 2, "cell": {"a": 5.071, "c": 10.563}, "sites": [["Hf", "4a", 0, 0.25, 0.125], ["Sn", "4b", 0, 0.25, 0.625], ["O", "16f", 0.2072, 0.02, 0.2832]], "relaxed_in": "r²SCAN", "starting_structure": "a calculated one from the Open Quantum Materials Database"}, "ground_state": {"method": "r²SCAN", "program": "our DFT code", "energy_above_hull_meV_per_atom": 88, "magnetic_order": "none"}, "notes_on_the_results": {"notes": ["The remaining notes are on the crystal's structure and ground state.", "Another structure of this formula, one from Alexandria in space group I4_1md, lies 38 meV per atom below the crystal."]}, "run_times": {"this_property": ["Our DFT code, r²SCAN single point with Bader charges (12 atoms, 288 k-points): 15 s on 4 vCPUs (AMD EPYC)."]}}